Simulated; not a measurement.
{"formula": "La2RuGa12", "space_group": "P4/nbm", "property": "plasma frequency and Fermi velocity", "method": {"name": "r²SCAN", "program": "The DFT code and BoltzTraP2 26.3.1", "known_error": "In our tests on 28 metals, its plasma frequencies missed the measured ones by 13% in the median and were mostly too high, most of all in the magnets Fe and FeSn, at 1.7 and 2.6 times the measured."}, "notes": ["BoltzTraP2 interpolated the bands from 1632 irreducible k-points. The sums over the Fermi surface are at 300 K, without spin–orbit coupling. The plasma frequency is Drude's, unscreened. All electrons are taken to have one mean free path λ, which isn't calculated. Correlations that make electrons heavier are left out."], "caution": "The crystal's structure or ground state is in some doubt; see the notes after the results.", "structure": {"origin_choice": 2, "cell": {"a": 6.067, "c": 15.958}, "sites": [["La", "4h", 0.75, 0.25, 0.2422], ["Ru", "2c", 0.75, 0.25, 0], ["Ga", "4g", 0.25, 0.25, 0.1838], ["Ga", "4g", 0.25, 0.25, 0.3378], ["Ga", "8m", -0.0001, 1.0001, 0.0845], ["Ga", "8m", 0.028, 0.972, 0.5756]], "relaxed_in": "r²SCAN", "starting_structure": "a calculated one from the Alexandria database"}, "values": {"plasma_frequency_eV": 3.77, "rms_fermi_velocity_1e5_m_per_s": 6.64, "resistivity_times_mean_free_path_1e-16_ohm_m2": 25.7, "lowest_plasma_frequency_eV": 1.71, "highest_plasma_frequency_eV": 4.45, "resistivity_times_mean_free_path_along_best_axis_1e-16_ohm_m2": 18.8, "resistivity_times_mean_free_path_along_worst_axis_1e-16_ohm_m2": 101}, "ground_state": {"method": "r²SCAN", "program": "dft", "energy_above_hull_meV_per_atom": 32, "magnetic_order": "none"}, "notes_on_the_results": {"notes": ["The plasma frequency is 4.45 eV in the ab plane and 1.71 along c, with a root mean square of 3.77. On their own k-mesh, these sums have 0.24 states per eV and atom at the Fermi level.", "The resistivity times λ is 18.8 × 10⁻¹⁶ Ω m² in the ab plane and 101 along c, with a harmonic mean of 25.7.", "The remaining notes are on the crystal's structure and ground state.", "The crystal's relaxation moved far from the starting structure."]}, "run_times": {"this_property": ["r²SCAN single point with band energies, 12 runs (30 atoms, 100 k-points): from 24 s (bands at 24 k-points) to 4.2 min (bands at 252 k-points) on 16 vCPUs (Intel Xeon), summing to 31 min.", "BoltzTraP2, band interpolation and Boltzmann transport, 6 runs (30 atoms): from 3 s (11 bands, 50 irreducible k-points) to 34 s (11 bands, 1,632 irreducible k-points) on 4 vCPUs (AMD EPYC), summing to 57 s.", "Together these used 8.4 vCPU-hours."]}}